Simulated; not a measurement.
{"formula": "Y8Sb3PTe4", "space_group": "R-3m", "property": "electric field gradients and quadrupole couplings", "method": {"name": "r²SCAN+rVV10", "program": "dft", "known_error": "In our tests on 74 crystals, 83 quadrupole couplings of various elements lay typically 10% from the measured ones, and within 25% four times in five, though small ones can be far off."}, "notes": ["The gradients are for atoms at rest. Vzz is the tensor's principal value of largest size. A coupling is the size of eQVzz/h, for the isotope's tabulated quadrupole moment Q (Stone, IAEA, INDC(NDS)-0833, 2021). A site's number counts its element's sites in the structure's order.", "Spin–orbit coupling is left out, which can move the gradients at and beside Sb and Te. In our tests it moved some heavy elements' by next to nothing, and Bi's in Bi₂Se₃ by over half."], "caution": "Some of these results are doubtful; see the notes after them.", "values": {"sites": {"Y1": {"Vzz_1e21_V_per_m2": 0.39, "asymmetry": 0.0}, "Y2": {"Vzz_1e21_V_per_m2": 0.51, "asymmetry": 0.3}, "Sb": {"Vzz_1e21_V_per_m2": -1.3, "asymmetry": 0.72, "Vzz_axis": "at 46° to its shortest bond (to Y)", "isotope": "121Sb", "quadrupole_coupling_size_MHz": 17.1, "highest_NQR_line_MHz": 4.73}, "P": {"Vzz_1e21_V_per_m2": 0.53, "asymmetry": 0.0}, "Te1": {"Vzz_1e21_V_per_m2": -0.96, "asymmetry": 0.0}, "Te2": {"Vzz_1e21_V_per_m2": 2.46, "asymmetry": 0.98}}}, "structure": {"cell": {"a": 8.603, "c": 21.308}, "sites": [["Y", "6c", 0, 0, 0.246], ["Y", "18h", 0.158, 0.842, 0.5754], ["Sb", "9d", 0.5, 0, 0.5], ["P", "3b", 0, 0, 0.5], ["Te", "3a", 0, 0, 0], ["Te", "9e", 0.5, 0, 0]], "relaxed_in": "r²SCAN+rVV10", "starting_structure": "a calculated one from the Alexandria database"}, "ground_state": {"method": "r²SCAN+rVV10", "program": "dft", "energy_above_hull_meV_per_atom": 20, "magnetic_order": "none"}, "notes_on_the_results": {"notes": ["By Löwdin's projections, Sb's p orbital along the axis of Vzz holds 1.33 electrons, and the two across it 1.33 each on average. These counts move charge from anions to cations, so they compare only between sites with like neighbours, and to about 0.03 electron. In our tests an imbalance of under 0.2 electron followed the gradient poorly.", "At Y1, Y2, P, Te1 and Te2, a coarser mesh of k-points may change the gradient by up to a quarter, or by 0.04 × 10²¹ V/m² where it is small.", "Where the asymmetry is near 1, Vzz's sign and axis say little."]}, "run_times": {"this_property": ["r²SCAN+rVV10 single point with electric field gradients, 2 runs (16 atoms): 14 s (6×6×6 k-mesh) and 17 s (432 k-points) on 16 vCPUs (AMD EPYC).", "r²SCAN+rVV10 single point (16 atoms, 8×8×8 k-mesh): 32 s on 16 vCPUs (AMD EPYC).", "Together these used 17 vCPU-minutes."]}}